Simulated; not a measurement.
{"formula": "Mn3CoSi", "space_group": "P2_13", "property": "plasma frequency and Fermi velocity", "method": {"name": "r²SCAN", "program": "The DFT code and BoltzTraP2 26.3.1", "known_error": "In our tests on 28 metals, its plasma frequencies missed the measured ones by 13% in the median and were mostly too high, most of all in the magnets Fe and FeSn, at 1.7 and 2.6 times the measured."}, "notes": ["BoltzTraP2 interpolated the bands from 960 irreducible k-points. The sums over the Fermi surface are at 300 K, without spin–orbit coupling, averaged over magnetic domains. The plasma frequency is Drude's, unscreened. All electrons are taken to have one mean free path λ, which isn't calculated. Correlations that make electrons heavier are left out.", "These are the figures of the magnetic order that is given, and can change much with that order.", "The remaining notes are on the crystal's structure and ground state.", "r²SCAN puts the magnetic metals Cr, Fe and Co too low in energy beside many of their compounds, so one that has been made can seem unstable, most of all where that element is among its competing phases.", "r²SCAN can give a metal moments that are too large, or that the real one lacks, and can choose the wrong order.", "r²SCAN's large moments on Mn made several metals' volumes over 5% too large in our tests."], "caution": "The crystal's structure or ground state is in some doubt; see the notes after the results.", "values": {"plasma_frequency_eV": 1.92, "rms_fermi_velocity_1e5_m_per_s": 1.87, "resistivity_times_mean_free_path_1e-16_ohm_m2": 28.5, "spin_polarisation_of_current_percent": 29}, "structure": {"cell": {"a": 6.279}, "sites": [["Mn", "12b", 0.0448, 0.1231, 0.7976], ["Co", "4a", 0.1826, 0.1826, 0.1826], ["Si", "4a", 0.5656, 0.5656, 0.5656]], "relaxed_in": "r²SCAN", "starting_structure": "a calculated one from the Alexandria database"}, "ground_state": {"method": "r²SCAN", "program": "dft", "energy_above_hull_meV_per_atom": 42, "magnetic_order": "ferrimagnetic", "kind_of_order_is_decided_in_this_method": false}, "notes_on_the_results": {"notes": ["The mean plasma frequency is 1.54 eV for the majority spin and 1.14 eV for the minority spin, which add in squares. In these sums the two spins have 0.18 and 0.32 states per eV and atom, with root-mean-square velocities of 2.50 and 1.40 × 10⁵ m/s. With one relaxation time, the current's spin polarisation is 29%, in favour of the majority spin.", "The remaining notes are on the crystal's structure and ground state.", "The magnetic order is undecided, since the lowest states are too close to rank with confidence.", "A non-collinear magnetic order, of which none was calculated, is likely to be lower.", "In its magnetic order, a distortion strains the crystal by up to 1.3% and shifts atoms by up to 0.06 Å, which is averaged out in the structure that is given."]}, "run_times": {"this_property": ["r²SCAN single point with band energies, 14 runs (20 atoms, 432 k-points, spin-polarised): from 69 s (bands at 66 k-points) to 2.2 min (bands at 240 k-points) on 16 vCPUs (AMD EPYC), summing to 24 min.", "BoltzTraP2, band interpolation and Boltzmann transport, 4 runs (20 atoms): from 4 s (18 bands, 66 irreducible k-points) to 9 s (18 bands, 960 irreducible k-points) on 4 vCPUs (AMD EPYC), summing to 23 s.", "Together these used 6.4 vCPU-hours."]}}